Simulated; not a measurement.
{"material": "Si₀.₅Ge₀.₅/Si₀.₂₈₁₂₅Ge₀.₆₅₆₂₅Sn₀.₀₆₂₅ on Si₀.₅Ge₀.₅(001)", "family": "junctions of silicon, germanium and tin", "design": {"substrate": "Si0.5Ge0.5", "face": "001", "first": "Si0.5Ge0.5", "second": "Si0.28125Ge0.65625Sn0.0625"}, "junction": "Si₀.₅Ge₀.₅/Si₀.₂₈₁₂₅Ge₀.₆₅₆₂₅Sn₀.₀₆₂₅ on Si₀.₅Ge₀.₅(001)", "substrate": "Si0.5Ge0.5", "face": "001", "method": "VASP. Each layer is strained to the substrate's lattice and relaxed in r²SCAN+rVV10. Its band edges are HSE06's, plus the shift that spin–orbit coupling gives the valence edge in r²SCAN. A superlattice of the two, relaxed in r²SCAN, lines them up. An alloy's conduction edge is the centre of its lowest unfolded valley. Its valence edge comes from the centre of its cell's three top levels, split again by the standard three-band formula, with its parents' calculated splitting under this strain and the cell's own strength of spin–orbit coupling.", "check_against_measurements": {"summary": "Against 19 measured junctions on (001), the barrier for holes missed by 0.10 eV on average, which passed narrowly. Most were measured by only one laboratory each, 17 have pure silicon as one side, and only three differ in tin, by up to 10%. The four barriers for electrons all join silicon to alloys with at most 35% germanium, so those in germanium-rich or tin alloys are unchecked, as are junctions of germanium with its tin alloys, the (110) face and the gaps.", "properties": {"barrier for holes": {"bar": "met", "least_change_taken_as_resolved": "0.2 eV"}, "barrier for electrons": {"bar": "missed, with only four measured junctions against the six needed, though those were 0.05 eV off on average", "least_change_taken_as_resolved": "0.2 eV"}}}, "limits": "The atoms are at rest and the interfaces abrupt. Each layer is taken as coherent and uniform, whether or not it could be grown so. This method's gaps are mostly too small, by up to about 0.3 eV in cubic III–V compounds, 0.5 in cubic II–VI ones and 0.9 in ZnO, so it can close a narrow gap that is really open. Against the centre of the top levels in cells of 256 atoms, in r²SCAN without spin–orbit coupling, an alloy's valence edge was mostly within 0.04 eV, but up to 0.12 too low in alloys of very unlike anions, whose highest, partly localised level lay up to 0.18 above it. The small cell also mixes the valleys, so the conduction edge can lie 0.3 eV above the cell's lowest level, and is then uncertain by about 0.1.", "definition": "A barrier is the step in energy that a carrier meets in passing from the first layer into the second, as the mean of the superlattice's two interfaces. For electrons it is the second layer's conduction edge less the first's, and for holes the first layer's valence edge less the second's.", "barriers_eV": {"HSE06": {"electrons": 0.094, "holes": -0.342}, "HSE06 with spin–orbit coupling": {"electrons": 0.094, "holes": -0.373}}, "alignment_as_calculated": "of type II, with electrons in the first layer and holes in the second, whose edges lie 0.60 eV apart, though its smaller barrier is near enough to zero for the method's error to change the type", "first_layer": {"material": "Si0.5Ge0.5", "cell": "one special quasirandom structure of 32 atoms", "unstrained_a_by_Vegards_law_A": 5.541, "mean_strain_in_plane_percent": 0.0, "strain_along_growth_axis_percent": -0.26, "mean_tensile_stress_in_plane_GPa": 0.2, "mean_bond_lengths_A": {"Ge–Ge": 2.439, "Si–Ge": 2.396, "Si–Si": 2.359}, "band_gap_eV": {"HSE06": 1.027, "HSE06 with spin–orbit coupling": 0.968}, "HSE06_valleys_above_conduction_edge_eV": {"Δ": [0.06, 0.06, 0.0], "X": [0.2, 0.2, 0.13], "L": [0.46, 0.46, 0.46, 0.46], "Γ": [1.49]}, "splitting_of_top_two_valence_bands_from_its_parents_under_this_strain_eV": 0.0, "small_cells_own_highest_level_above_the_valence_edge_eV": 0.003, "structure_before_relaxing": {"cell_A": [[7.836, 0.0, 0.0], [0.0, 7.836, 0.0], [0.0, 0.0, 11.082]], "symbols": ["Ge", "Si", "Ge", "Ge", "Ge", "Ge", "Si", "Ge", "Si", "Si", "Si", "Ge", "Si", "Ge", "Ge", "Ge", "Ge", "Si", "Si", "Si", "Ge", "Ge", "Ge", "Si", "Si", "Si", "Ge", "Si", "Si", "Ge", "Si", "Si"], "positions_A": [[0.0, 0.0, 0.693], [1.959, 0.0, 2.078], [1.959, 1.959, 3.463], [0.0, 1.959, 4.848], [0.0, 0.0, 6.234], [1.959, 0.0, 7.619], [1.959, 1.959, 9.004], [0.0, 1.959, 10.389], [0.0, 3.918, 0.693], [1.959, 3.918, 2.078], [1.959, 5.877, 3.463], [0.0, 5.877, 4.848], [0.0, 3.918, 6.234], [1.959, 3.918, 7.619], [1.959, 5.877, 9.004], [0.0, 5.877, 10.389], [3.918, 0.0, 0.693], [5.877, 0.0, 2.078], [5.877, 1.959, 3.463], [3.918, 1.959, 4.848], [3.918, 0.0, 6.234], [5.877, 0.0, 7.619], [5.877, 1.959, 9.004], [3.918, 1.959, 10.389], [3.918, 3.918, 0.693], [5.877, 3.918, 2.078], [5.877, 5.877, 3.463], [3.918, 5.877, 4.848], [3.918, 3.918, 6.234], [5.877, 3.918, 7.619], [5.877, 5.877, 9.004], [3.918, 5.877, 10.389]]}, "structure_after_relaxing": {"cell_A": [[7.836, 0.0, 0.0], [0.0, 7.836, 0.0], [0.0, 0.0, 11.053]], "symbols": ["Ge", "Si", "Ge", "Ge", "Ge", "Ge", "Si", "Ge", "Si", "Si", "Si", "Ge", "Si", "Ge", "Ge", "Ge", "Ge", "Si", "Si", "Si", "Ge", "Ge", "Ge", "Si", "Si", "Si", "Ge", "Si", "Si", "Ge", "Si", "Si"], "positions_A": [[0.0, -0.0, 0.748], [1.976, -0.028, 2.099], [1.989, 1.974, 3.428], [-0.031, 1.99, 4.814], [-0.0, 0.0, 6.221], [1.977, 0.031, 7.628], [1.989, 1.977, 9.006], [0.031, 1.989, 10.385], [0.0, 3.918, 0.743], [1.973, 3.946, 2.046], [1.99, 5.862, 3.428], [0.031, 5.846, 4.814], [-0.0, 3.918, 6.218], [1.974, 3.888, 7.569], [1.989, 5.86, 9.006], [-0.031, 5.847, 10.385], [3.918, 0.0, 0.689], [5.86, 0.028, 2.099], [5.847, 1.974, 3.428], [3.946, 1.989, 4.813], [3.918, -0.0, 6.162], [5.859, -0.031, 7.628], [5.848, 1.976, 9.006], [3.89, 1.989, 10.383], [3.918, 3.918, 0.689], [5.863, 3.89, 2.046], [5.847, 5.862, 3.428], [3.89, 5.847, 4.813], [3.918, 3.918, 6.164], [5.862, 3.948, 7.569], [5.847, 5.859, 9.006], [3.946, 5.847, 10.383]]}}, "second_layer": {"material": "Si0.28125Ge0.65625Sn0.0625", "cell": "one special quasirandom structure of 32 atoms", "unstrained_a_by_Vegards_law_A": 5.644, "mean_strain_in_plane_percent": -1.82, "strain_along_growth_axis_percent": 1.22, "mean_tensile_stress_in_plane_GPa": -2.7, "mean_bond_lengths_A": {"Ge–Ge": 2.43, "Ge–Sn": 2.559, "Si–Ge": 2.394, "Si–Si": 2.356, "Si–Sn": 2.522}, "band_gap_eV": {"HSE06": 0.778, "HSE06 with spin–orbit coupling": 0.689}, "HSE06_valleys_above_conduction_edge_eV": {"Δ": [0.0, 0.0, 0.22], "X": [0.13, 0.1, 0.31], "L": [0.24, 0.21, 0.23, 0.24], "Γ": [0.86]}, "splitting_of_top_two_valence_bands_from_its_parents_under_this_strain_eV": 0.114, "small_cells_own_highest_level_above_the_valence_edge_eV": 0.017, "structure_before_relaxing": {"cell_A": [[7.836, 0.0, 0.0], [0.0, 7.836, 0.0], [0.0, 0.0, 11.485]], "symbols": ["Si", "Ge", "Ge", "Ge", "Sn", "Ge", "Ge", "Si", "Si", "Ge", "Si", "Ge", "Si", "Ge", "Si", "Ge", "Ge", "Sn", "Ge", "Ge", "Ge", "Si", "Ge", "Ge", "Ge", "Ge", "Ge", "Ge", "Ge", "Ge", "Si", "Si"], "positions_A": [[0.0, 0.0, 0.718], [1.959, 0.0, 2.153], [1.959, 1.959, 3.589], [0.0, 1.959, 5.025], [0.0, 0.0, 6.46], [1.959, 0.0, 7.896], [1.959, 1.959, 9.332], [0.0, 1.959, 10.767], [0.0, 3.918, 0.718], [1.959, 3.918, 2.153], [1.959, 5.877, 3.589], [0.0, 5.877, 5.025], [0.0, 3.918, 6.46], [1.959, 3.918, 7.896], [1.959, 5.877, 9.332], [0.0, 5.877, 10.767], [3.918, 0.0, 0.718], [5.877, 0.0, 2.153], [5.877, 1.959, 3.589], [3.918, 1.959, 5.025], [3.918, 0.0, 6.46], [5.877, 0.0, 7.896], [5.877, 1.959, 9.332], [3.918, 1.959, 10.767], [3.918, 3.918, 0.718], [5.877, 3.918, 2.153], [5.877, 5.877, 3.589], [3.918, 5.877, 5.025], [3.918, 3.918, 6.46], [5.877, 3.918, 7.896], [5.877, 5.877, 9.332], [3.918, 5.877, 10.767]]}, "structure_after_relaxing": {"cell_A": [[7.836, 0.0, 0.0], [0.0, 7.836, 0.0], [0.0, 0.0, 11.426]], "symbols": ["Si", "Ge", "Ge", "Ge", "Sn", "Ge", "Ge", "Si", "Si", "Ge", "Si", "Ge", "Si", "Ge", "Si", "Ge", "Ge", "Sn", "Ge", "Ge", "Ge", "Si", "Ge", "Ge", "Ge", "Ge", "Ge", "Ge", "Ge", "Ge", "Si", "Si"], "positions_A": [[0.091, 0.014, 0.605], [1.928, -0.032, 2.118], [1.969, 1.973, 3.536], [0.018, 2.08, 4.985], [-0.02, -0.017, 6.46], [2.038, -0.027, 7.978], [1.934, 1.999, 9.311], [0.017, 1.973, 10.732], [0.003, 3.905, 0.685], [1.95, 3.948, 2.101], [1.96, 5.861, 3.533], [0.047, 5.757, 4.945], [0.02, 3.938, 6.449], [1.925, 3.949, 7.868], [1.986, 5.84, 9.312], [0.011, 5.863, 10.683], [3.829, -0.043, 0.604], [5.903, 0.0, 2.108], [5.866, 2.063, 3.619], [3.902, 1.97, 5.036], [3.939, -0.009, 6.475], [5.795, -0.031, 7.971], [5.9, 1.954, 9.312], [3.903, 1.991, 10.706], [3.921, 3.955, 0.686], [5.891, 3.923, 2.089], [5.874, 5.778, 3.617], [3.876, 5.866, 4.998], [3.895, 3.927, 6.463], [5.907, 3.949, 7.861], [5.849, 5.878, 9.31], [3.907, 5.838, 10.655]]}}, "superlattice_before_relaxing": {"cell_A": [[7.836, 0.0, 0.0], [0.0, 7.836, 0.0], [0.0, 0.0, 33.718]], "symbols": ["Ge", "Si", "Ge", "Ge", "Ge", "Ge", "Si", "Ge", "Si", "Si", "Si", "Ge", "Si", "Ge", "Ge", "Ge", "Ge", "Si", "Si", "Si", "Ge", "Ge", "Ge", "Si", "Si", "Si", "Ge", "Si", "Si", "Ge", "Si", "Si", "Ge", "Si", "Ge", "Ge", "Si", "Si", "Si", "Ge", "Ge", "Si", "Si", "Si", "Si", "Si", "Ge", "Si", "Si", "Ge", "Ge", "Ge", "Sn", "Ge", "Ge", "Si", "Si", "Ge", "Si", "Ge", "Si", "Ge", "Si", "Ge", "Ge", "Sn", "Ge", "Ge", "Ge", "Si", "Ge", "Ge", "Ge", "Ge", "Ge", "Ge", "Ge", "Ge", "Si", "Si", "Si", "Ge", "Ge", "Ge", "Si", "Ge", "Si", "Ge", "Ge", "Sn", "Ge", "Ge", "Ge", "Ge", "Ge", "Ge"], "positions_A": [[0.0, 7.836, 0.748], [1.976, 7.808, 2.099], [1.989, 1.974, 3.428], [7.806, 1.99, 4.814], [7.836, 0.0, 6.221], [1.977, 0.031, 7.628], [1.989, 1.977, 9.006], [0.031, 1.989, 10.385], [0.0, 3.918, 0.743], [1.973, 3.946, 2.046], [1.99, 5.862, 3.428], [0.031, 5.846, 4.814], [0.0, 3.918, 6.218], [1.974, 3.888, 7.569], [1.989, 5.86, 9.006], [7.805, 5.847, 10.385], [3.918, 0.0, 0.689], [5.86, 0.028, 2.099], [5.847, 1.974, 3.428], [3.946, 1.989, 4.813], [3.918, 0.0, 6.162], [5.859, 7.806, 7.628], [5.848, 1.976, 9.006], [3.89, 1.989, 10.383], [3.918, 3.918, 0.689], [5.863, 3.89, 2.046], [5.847, 5.862, 3.428], [3.89, 5.847, 4.813], [3.918, 3.918, 6.164], [5.862, 3.948, 7.569], [5.847, 5.859, 9.006], [3.946, 5.847, 10.383], [0.0, 7.836, 11.801], [1.976, 7.808, 13.152], [1.989, 1.974, 14.48], [7.806, 1.99, 15.867], [0.0, 3.918, 11.795], [1.973, 3.946, 13.099], [1.99, 5.862, 14.481], [0.031, 5.846, 15.867], [3.918, 0.0, 11.742], [5.86, 0.028, 13.152], [5.847, 1.974, 14.481], [3.946, 1.989, 15.866], [3.918, 3.918, 11.742], [5.863, 3.89, 13.099], [5.847, 5.862, 14.48], [3.89, 5.847, 15.866], [0.091, 0.014, 17.184], [1.928, 7.804, 18.697], [1.969, 1.973, 20.115], [0.018, 2.08, 21.565], [7.816, 7.82, 23.039], [2.038, 7.809, 24.557], [1.934, 1.999, 25.89], [0.017, 1.973, 27.311], [0.003, 3.905, 17.264], [1.95, 3.948, 18.68], [1.96, 5.861, 20.112], [0.047, 5.757, 21.524], [0.02, 3.938, 23.028], [1.925, 3.949, 24.447], [1.986, 5.84, 25.891], [0.011, 5.863, 27.262], [3.829, 7.793, 17.183], [5.903, 0.0, 18.688], [5.866, 2.063, 20.198], [3.902, 1.97, 21.615], [3.939, 7.827, 23.054], [5.795, 7.805, 24.551], [5.9, 1.954, 25.891], [3.903, 1.991, 27.285], [3.921, 3.955, 17.265], [5.891, 3.923, 18.668], [5.874, 5.778, 20.196], [3.876, 5.866, 21.577], [3.895, 3.927, 23.042], [5.907, 3.949, 24.44], [5.849, 5.878, 25.889], [3.907, 5.838, 27.235], [0.091, 0.014, 28.609], [1.928, 7.804, 30.123], [1.969, 1.973, 31.54], [0.018, 2.08, 32.99], [0.003, 3.905, 28.69], [1.95, 3.948, 30.105], [1.96, 5.861, 31.538], [0.047, 5.757, 32.95], [3.829, 7.793, 28.608], [5.903, 0.0, 30.113], [5.866, 2.063, 31.624], [3.902, 1.97, 33.041], [3.921, 3.955, 28.691], [5.891, 3.923, 30.094], [5.874, 5.778, 31.622], [3.876, 5.866, 33.003]]}, "superlattice_after_relaxing": {"cell_A": [[7.836, 0.0, 0.0], [0.0, 7.836, 0.0], [0.0, 0.0, 33.718]], "symbols": ["Ge", "Si", "Ge", "Ge", "Ge", "Ge", "Si", "Ge", "Si", "Si", "Si", "Ge", "Si", "Ge", "Ge", "Ge", "Ge", "Si", "Si", "Si", "Ge", "Ge", "Ge", "Si", "Si", "Si", "Ge", "Si", "Si", "Ge", "Si", "Si", "Ge", "Si", "Ge", "Ge", "Si", "Si", "Si", "Ge", "Ge", "Si", "Si", "Si", "Si", "Si", "Ge", "Si", "Si", "Ge", "Ge", "Ge", "Sn", "Ge", "Ge", "Si", "Si", "Ge", "Si", "Ge", "Si", "Ge", "Si", "Ge", "Ge", "Sn", "Ge", "Ge", "Ge", "Si", "Ge", "Ge", "Ge", "Ge", "Ge", "Ge", "Ge", "Ge", "Si", "Si", "Si", "Ge", "Ge", "Ge", "Si", "Ge", "Si", "Ge", "Ge", "Sn", "Ge", "Ge", "Ge", "Ge", "Ge", "Ge"], "positions_A": [[0.007, 7.836, 0.718], [1.97, 7.815, 2.088], [1.986, 1.967, 3.433], [7.795, 1.988, 4.801], [7.833, 0.002, 6.214], [1.981, 0.033, 7.618], [1.995, 1.979, 8.999], [0.03, 1.991, 10.369], [0.029, 3.92, 0.731], [1.967, 3.941, 2.068], [1.985, 5.87, 3.422], [0.029, 5.85, 4.808], [-0.002, 3.918, 6.205], [1.978, 3.886, 7.554], [1.994, 5.859, 8.998], [7.802, 5.845, 10.37], [3.907, -0.007, 0.678], [5.863, 0.017, 2.068], [5.847, 1.975, 3.39], [3.955, 1.987, 4.793], [3.924, 0.001, 6.148], [5.858, 7.805, 7.62], [5.846, 1.976, 8.994], [3.897, 1.99, 10.379], [3.883, 3.927, 0.701], [5.865, 3.902, 2.01], [5.851, 5.862, 3.411], [3.892, 5.851, 4.795], [3.921, 3.918, 6.143], [5.86, 3.95, 7.556], [5.845, 5.86, 8.994], [3.953, 5.847, 10.38], [0.001, 7.837, 11.78], [1.969, 7.806, 13.135], [1.984, 1.988, 14.438], [7.846, 1.983, 15.887], [-0.008, 3.917, 11.78], [1.971, 3.95, 13.062], [1.983, 5.849, 14.451], [0.051, 5.85, 15.879], [3.925, 0.001, 11.742], [5.875, 0.032, 13.148], [5.864, 1.963, 14.504], [3.918, 1.968, 15.832], [3.932, 3.918, 11.739], [5.871, 3.885, 13.115], [5.862, 5.873, 14.484], [3.88, 5.864, 15.828], [0.1, -0.005, 17.213], [1.939, 7.814, 18.713], [1.972, 1.972, 20.141], [0.013, 2.082, 21.577], [7.812, 7.812, 23.046], [2.036, 7.809, 24.571], [1.933, 2.002, 25.904], [0.013, 1.97, 27.32], [0.015, 3.921, 17.313], [1.973, 3.936, 18.695], [1.978, 5.859, 20.116], [0.046, 5.754, 21.513], [0.019, 3.943, 23.032], [1.922, 3.95, 24.457], [1.986, 5.837, 25.905], [0.006, 5.865, 27.268], [3.826, 7.833, 17.177], [5.899, -0.001, 18.693], [5.865, 2.066, 20.202], [3.908, 1.967, 21.63], [3.939, 7.826, 23.071], [5.793, 7.803, 24.566], [5.897, 1.956, 25.903], [3.901, 2.001, 27.306], [3.911, 3.917, 17.219], [5.872, 3.923, 18.663], [5.858, 5.774, 20.198], [3.876, 5.865, 21.597], [3.895, 3.924, 23.056], [5.908, 3.951, 24.449], [5.843, 5.876, 25.9], [3.906, 5.829, 27.252], [0.085, 0.013, 28.617], [1.926, 7.798, 30.121], [1.947, 1.963, 31.533], [0.028, 1.998, 33.034], [-0.005, 3.906, 28.686], [1.914, 3.953, 30.123], [1.933, 5.869, 31.555], [0.044, 5.84, 33.03], [3.826, 7.79, 28.61], [5.896, -0.0, 30.119], [5.881, 2.051, 31.645], [3.883, 2.004, 33.009], [3.921, 3.959, 28.738], [5.918, 3.925, 30.128], [5.897, 5.791, 31.646], [3.869, 5.834, 32.977]]}, "run_times": ["r²SCAN+rVV10 relaxation of a strained layer in VASP, 2 runs (32 atoms): 937 to 1,715 s each on 16 vCPUs (AMD EPYC).", "r²SCAN and HSE06 levels of a strained layer in VASP, 2 runs (32 atoms): 923 to 2,050 s each on 16 vCPUs (AMD EPYC, Intel Xeon).", "r²SCAN levels of a strained layer, without and with spin–orbit coupling, in VASP, 2 runs (32 atoms): 814 to 1,005 s each on 16 vCPUs (AMD EPYC).", "r²SCAN relaxation of the superlattice in VASP (96 atoms): 1,611 s on 60 vCPUs (Intel Xeon)."]}